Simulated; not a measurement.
{"formula": "NiGa2S4", "space_group": "C2", "property": "lattice thermal conductivity", "of": {"temperature_K": 300}, "method": {"name": "the phonons' Boltzmann equation with three-phonon, four-phonon and isotope scattering but none by spins, and wave-like tunnelling between branches, on forces from r²SCAN", "program": "The DFT code, phono3py 4.13 and FourPhonon 1.3, with our own scripts for the force constants", "known_error": "In our test of r²SCAN near 300 K on 44 crystals that are bonded in three dimensions, it lay typically 13% above single crystals' measured values and 50% above polycrystals', and one in ten was off by a factor of 2. None of those was a metal or a magnet, or held hydrogen."}, "notes": ["The crystal is taken as perfectly ordered, and any mixing of its elements on one kind of site, as in a solid solution, would usually lower the conductivity, and greatly if their masses differ widely.", "The conductivity is a mean over directions, for the perfect lattice as it is at 0 K, whether or not that survives to this temperature.", "The force constants were fitted to the forces in 100 randomly displaced supercells, with Born charges found by perturbation theory with PBEsol+U, on the crystal as relaxed in that, with a U of 6.2 eV on Ni.", "The forces are those of the antiferromagnetic state that was calculated, at 0 K. Heat that the spins carry is left out, and so is their scattering of phonons. That scattering would lower the lattice's part, above all where the spins are disordered. In our test at 300 K, MnF₂, MnO and MnTe, and NiO and Fe₂O₃ with a U, came out at 0.7 to 1.4 times their measured conductivities, but Cr₂O₃ at 3.4 times.", "The strongest bonds set the cubic forces' share, which says little of a loosely held atom.", "The carriers' medians are weighted by the heat that each mode carries, and that of the free path needn't be the product of the other two. These medians follow whichever modes still carry the heat, so more scattering can raise them.", "Branches are counted from the lowest at each wavevector.", "The phonons' mesh has 1,690 wavevectors, and a listed mode's share of the heat is that of all its equivalent wavevectors together. The modes nearest Γ also stand for the longer waves that the mesh misses, so their shares, and those of the lowest frequencies, depend on the mesh.", "Tunnelling between branches is in the conductivity, and is left out of the shares of the heat and of the medians.", "An element's sites are numbered in the order in which the structure lists them.", "The heat capacity and the diffusivity too are the vibrations' alone.", "Wavevectors q are in the reciprocal axes of the conventional cell.", "The remaining notes are on the crystal's structure and ground state.", "r²SCAN can choose the wrong magnetic order, or give one to a crystal that really has none."], "caution": "The crystal's structure or ground state is in some doubt; see the notes after the results.", "values": {"conductivity_W_per_m_K": 3.9, "conductivity_by_axis_W_per_m_K": {"a": 3.9, "b": 3.9, "c": 4.8}, "principal_conductivities_W_per_m_K": [2.7, 3.9, 5.1], "isotopically_pure_conductivity_W_per_m_K": 4.0, "conductivity_in_100_nm_grains_W_per_m_K": 2.6, "conductivity_by_axis_within_one_100_nm_grain_W_per_m_K": {"a": 2.4, "b": 2.6, "c": 3.2}, "frequency_below_which_heat_is_carried_in_100_nm_grains_cm-1": {"50%": 68, "90%": 133}, "percent_of_heat_by_the_lowest_three_branches_in_100_nm_grains": 72, "lattice_thermal_diffusivity_mm2_per_s": 2.2, "isochoric_heat_capacity_MJ_per_m3_K": 1.8, "heat_carriers": {"median_free_path_nm": 33, "median_speed_km_per_s": 2.8, "median_lifetime_ps": 12, "percent_of_heat_capacity_that_carries_half_the_heat": 0.87}, "frequency_below_which_heat_is_carried_cm-1": {"50%": 55, "90%": 119}, "percent_of_heat_by_frequency_cm-1": {"0 to 20": 8, "20 to 40": 24, "40 to 60": 23, "60 to 80": 19, "80 to 100": 10, "100 to 120": 7, "120 to 140": 4, "140 to 160": 1, "over 160": 4}, "percent_of_heat_by_branch": {"1": 14, "2": 31, "3": 35, "4": 5, "5": 3, "6": 4, "7 to 21": 8}, "modes_that_carry_the_most_heat": [{"branch": 3, "at": "q = (1/5, 0, −1/13)", "equivalent_wavevectors": 2, "frequency_cm-1": 32, "speed_km_per_s": 4.9, "lifetime_ps": 78, "percent_of_heat": 3.3}, {"branch": 3, "at": "q = (0, 1/13, 0)", "equivalent_wavevectors": 2, "frequency_cm-1": 22, "speed_km_per_s": 4.3, "lifetime_ps": 100, "percent_of_heat": 3.0}, {"branch": 2, "at": "q = (0, 1/13, 0)", "equivalent_wavevectors": 2, "frequency_cm-1": 19, "speed_km_per_s": 3.7, "lifetime_ps": 120, "percent_of_heat": 2.6}, {"branch": 3, "at": "q = (1/5, 1/13, −1/13)", "equivalent_wavevectors": 4, "frequency_cm-1": 45, "speed_km_per_s": 5.1, "lifetime_ps": 29, "percent_of_heat": 2.2}, {"branch": 3, "at": "q = (1/5, 0, 0)", "equivalent_wavevectors": 2, "frequency_cm-1": 28, "speed_km_per_s": 4.4, "lifetime_ps": 54, "percent_of_heat": 1.9}, {"branch": 3, "at": "q = (1/5, 1/13, −2/13)", "equivalent_wavevectors": 4, "frequency_cm-1": 56, "speed_km_per_s": 4.5, "lifetime_ps": 31, "percent_of_heat": 1.5}, {"branch": 3, "at": "q = (0, 0, 1/13)", "equivalent_wavevectors": 2, "frequency_cm-1": 26, "speed_km_per_s": 4.8, "lifetime_ps": 41, "percent_of_heat": 1.5}, {"branch": 3, "at": "q = (0, 1/13, 1/13)", "equivalent_wavevectors": 4, "frequency_cm-1": 38, "speed_km_per_s": 4.9, "lifetime_ps": 19, "percent_of_heat": 1.3}], "heat_capacity_weighted_anharmonic_linewidth_percent_of_frequency": 1.4, "cubic_forces_at_classical_thermal_displacements_percent_of_harmonic": 19, "four_phonon_percent_of_heat_carrying_phonons_scattering": 8, "tunnelling_percent_of_conductivity": 3}, "structure": {"cell": {"a": 11.827, "b": 5.045, "c": 5.239, "beta": 113.4}, "sites": [["Ni", "2a", 0, 0, 0], ["Ga", "4c", 0.2489, 0.4713, 0.2468], ["S", "4c", 0.1201, 0.7163, 0.8762], ["S", "4c", 0.1236, 0.2187, 0.3873]], "relaxed_in": "r²SCAN", "starting_structure": "a calculated one from the Alexandria database"}, "ground_state": {"method": "r²SCAN", "program": "dft", "energy_above_hull_meV_per_atom": 54, "magnetic_order": "antiferromagnetic"}, "notes_on_the_results": {"notes": ["The direction of the lowest principal value lies 20° from the normal to b and c.", "The conductivity would be 9% higher without four-phonon scattering, and 2% lower in the relaxation-time approximation.", "Our own correction for the longest sound waves, which phono3py's mesh samples poorly, gives 11% of the conductivity.", "The grains' walls are taken to scatter every phonon. The conductivity in grains includes 0.12 W/(m K) of tunnelling, which was calculated again with the walls' scattering added to the modes' widths. The values by axis within one grain include tunnelling.", "By the fitted force constants, the lowest optical mode at Γ is 110 cm⁻¹, with 39% of its kinetic energy on Ni, 31% on S (20% on S2 and 10% on S1) and 30% on Ga; and the lowest mode of the waves that double the cell, at the zone-boundary point q = (1, 0, 0), is 48 cm⁻¹, moving the atoms mostly along b, with 52% of its kinetic energy on Ga, 36% on S (24% on S2 and 12% on S1) and 11% on Ni. A mode can be low because its atoms are heavy, so these shares needn't show which atom is held most loosely.", "A separate calculation of its harmonic spectrum, by frozen waves, found no imaginary mode at its own wavevectors.", "The remaining notes are on the crystal's structure and ground state.", "The crystal's relaxation began in space group I-42m with 7 atoms in the primitive cell, and didn't keep that symmetry.", "The crystal lies 54 meV per atom above another structure of this formula, one from the Materials Project in space group P-3m1.", "Without a U, the gap in r²SCAN of a compound with moments on an open d shell can be several times too narrow."]}, "run_times": {"this_property": ["Drawing of randomly displaced supercells: 1 s on 4 vCPUs (AMD EPYC).", "r²SCAN single point, 104 runs (spin-polarised): from 19 s (42 atoms, 2×2×2 k-mesh) to 3.4 min (70 atoms, 2×2×2 k-mesh) on 16 vCPUs, summing to 2.0 h.", "PBEsol+U single point, 4 runs (14 atoms, spin-polarised): from 11 s (24 k-points, light settings) to 24 s (30 k-points) on 4 vCPUs (Intel Xeon), summing to 70 s.", "PBEsol+U single point (14 atoms, 144 k-points, spin-polarised): 17 s on 16 vCPUs (Intel Xeon).", "PBEsol+U search for the lowest filling of the orbitals, 2 runs (14 atoms, 12 k-points, spin-polarised, light settings): 17 to 64 s each on 4 vCPUs (Intel Xeon).", "PBEsol+U relaxation (14 atoms, 30 k-points, spin-polarised, 6 steps): 13 s on 16 vCPUs (Intel Xeon).", "PBEsol+U single point with band energies, 2 runs (14 atoms, 144 k-points, spin-polarised): 23 s (bands at 32 k-points) and 34 s (bands at 77 k-points) on 16 vCPUs (Intel Xeon).", "PBEsol+U DFPT permittivity and Born charges with their ground state (14 atoms, 100 k-points, 360-point k-mesh for the field's response in a reduced basis, spin-polarised): 3.9 min on 32 vCPUs (AMD EPYC).", "phono3py and FourPhonon, phonon Boltzmann transport with three-phonon scattering and randomly sampled four-phonon processes, after a fit of force constants to given forces (7 atoms, 1,690 three-phonon q-points): 6.2 min on 16 vCPUs (Intel Xeon).", "Together these used 37 vCPU-hours."]}}